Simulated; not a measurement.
{"formula": "Ba2CaAg2S4", "space_group": "C2/m", "property": "band gap", "method": {"name": "HSE06, without phonons or spin–orbit coupling, but for the values that name the coupling", "program": "dft", "known_error": "In our tests on 80 compounds of Cu or Ag, HSE06 missed the measured gap by 0.35 eV on average, and was usually too narrow."}, "structure": {"cell": {"a": 15.235, "b": 4.078, "c": 7.508, "beta": 110.78}, "sites": [["Ag", "4i", 0.3194, 0, 0.0029], ["Ba", "4i", 0.1305, 0, 0.566], ["Ca", "2a", 0, 0, 0], ["S", "4i", 0.206, 0, 0.2236], ["S", "4i", 0.4834, 0, 0.2521]], "relaxed_in": "r²SCAN+rVV10", "starting_structure": "a calculated one from the Alexandria database"}, "values": {"band_gap_eV": 2.44, "gap_type": "direct", "valence_top_at": "Γ", "conduction_bottom_at": "Γ", "least_direct_gap_eV": 2.44, "band_gap_with_spin_orbit_eV": 2.43}, "ground_state": {"method": "r²SCAN+rVV10", "program": "dft", "energy_above_hull_meV_per_atom": 29, "band_gap_eV": 1.85, "magnetic_order": "none"}, "notes_on_the_results": {"notes": ["The gap with spin–orbit coupling is HSE06's, less the 0.01 eV that the coupling takes from the gap in r²SCAN on this structure."]}, "run_times": {"this_property": ["HSE06 single point with band energies (9 atoms, 48 k-points, bands at 2 k-points): 17 s on 16 vCPUs (Intel Xeon).", "r²SCAN single point, 2 runs (9 atoms): 7 s (48 k-points) and 14 s (200 k-points) on 4 vCPUs (AMD EPYC).", "r²SCAN single point with band energies, 2 runs (9 atoms, 48 k-points): 10 s (bands at 5 k-points) and 18 s (bands at 86 k-points) on 4 vCPUs (AMD EPYC).", "r²SCAN+SOC single point with band energies (9 atoms, 48 k-points, with a search for the band edges over many further k-points): 13 s on 16 vCPUs (AMD EPYC).", "Together these used 11 vCPU-minutes.", "Of these, the runs added for a study of the band edges with spin–orbit coupling (methods run: r²SCAN, r²SCAN+SOC) used 6.7 vCPU-minutes.", "A calculation may also rest on runs that weren't added for it."]}}